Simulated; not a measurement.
{"formula": "KTlTiF6", "space_group": "P312", "property": "relaxed structure and formation energy", "method": {"name": "r²SCAN", "program": "our DFT code", "known_error": "On oxides and halides in our tests, it missed measured formation enthalpies by 0.07 eV per atom and volumes by 1% on average. Its competing phases and elements may have used any of our builds. Put on one zero, their energies agreed within 0.13 meV per atom in nine of ten, but about one magnetic run in fifty ended in another state."}, "notes": ["A learned potential took the relaxation's first steps, and DFT finished it. No distortion of lower symmetry was looked for, except any that an order of spins or orbitals brings, so the crystal may be unstable against one.", "The values with spin–orbit coupling rest on a further run, with no atom moved. All the others leave it out. In our tests on six compounds, our DFT code and VASP differed by 0.01 eV per atom on average in the coupling's effect on the formation energy.", "The hull is built from a list of measured and predicted phases of these elements, in the same method. Most of those were relaxed by a learned potential and then loosely by DFT, which in a few left the potential's cell as it was.", "In our tests the cohesive energies of 22 transition metals missed by 0.4 eV per atom on average, and a compound carries its elements' errors in proportion.", "Without spin–orbit coupling, which lowers free atoms of Tl, Pb, Bi and Po, the cohesive energy is too high.", "The formation energy is relative to bcc K, hcp Tl, ω-Ti (lower in r²SCAN than its usual form) and F₂ molecules.", "Our list of phases has no other structure of this formula, so none was compared.", "The gap of a halide in r²SCAN is typically 25 to 35% too narrow, by our tests."], "values": {"formation_energy_eV_per_atom": -3.217, "energy_above_hull_meV_per_atom": 50, "cohesive_energy_eV_per_atom": 4.65, "band_gap_eV": 4.22, "gap_is_direct": false, "least_direct_gap_eV": 4.28, "density_g_per_cm3": 3.91, "volume_Å3_per_atom": 19.12, "magnetic_order": "none", "formation_energy_with_spin_orbit_eV_per_atom": -3.194, "band_gap_with_spin_orbit_eV": 4.2, "least_direct_gap_with_spin_orbit_eV": 4.27, "dimensions_of_bonding": 3, "is_polar": false, "nearest_neighbours_Å": {"Ti–F": 1.88, "K–F": 2.6, "Tl–F": 2.82}, "neighbours": {"K": "6 F at 2.60 Å", "Tl": "6 F at 2.82 Å [TlF₆ octahedron, angles 74 to 101°]", "Ti": "6 F at 1.88 Å [TiF₆ octahedron]", "F": "1 Ti at 1.88 Å, 1 K at 2.60 Å and 1 Tl at 2.82 Å"}, "shortest_distances_of_other_pairs_Å": {"K–Ti": 3.59}, "lowest_mixture_of_other_formulas": [{"formula": "K2TiF6", "space_group": "P-3m1", "share_of_atoms": 0.5, "formation_energy_eV_per_atom": -3.534, "structure_is_from": "the Materials Project"}, {"formula": "Tl2TiF6", "space_group": "P-3m1", "share_of_atoms": 0.5, "formation_energy_eV_per_atom": -2.999, "structure_is_from": "the Materials Project"}], "energy_above_that_mixture_meV_per_atom": 50}, "structure": {"cell": {"a": 6.212, "c": 5.147}, "sites": [["K", "1a", 0, 0, 0], ["Tl", "1d", "1/3", "2/3", 0.5], ["Ti", "1e", "2/3", "1/3", 0], ["F", "6l", 0.4173, 0.0842, 0.7936]], "relaxed_in": "r²SCAN", "before_relaxation": {"source": "a calculated one from the Alexandria database", "space_group": "P312", "cell": {"a": 6.283, "c": 5.279}, "sites": [["K", "1a", 0, 0, 0], ["Tl", "1d", "1/3", "2/3", 0.5], ["Ti", "1e", "2/3", "1/3", 0], ["F", "6l", 0.4175, 0.0837, 0.7965]]}}, "notes_on_the_results": {"notes": ["Through its 6 F, Tl shares corners with 6 Ti. Through its 6 F, Ti shares corners with 6 Tl. That count leaves out K.", "No moments survive from a start with parallel spins.", "The band gap is indirect, from A to L. The least direct gap lies at A."]}, "run_times": {"relaxation_and_ground_state": ["The learned potential PET-MAD, first guess at the structure, which DFT may not use (9 atoms): 10 s on 4 vCPUs (AMD EPYC).", "Our DFT code, r²SCAN single point, 2 runs (9 atoms): 17 s (4×4×4 k-mesh) and 23 s (80 k-points, spin-polarised) on 4 vCPUs (Intel Xeon).", "Our DFT code, r²SCAN relaxation (9 atoms, 80 k-points, 6 steps): 28 s on 4 vCPUs (Intel Xeon).", "Our DFT code, r²SCAN relaxation (9 atoms, 252 k-points, 2 steps): 11 s on 16 vCPUs (Intel Xeon).", "Our DFT code, r²SCAN single point with band energies, 3 runs (9 atoms, 80 k-points): from 11 s (bands at 19 k-points) to 21 s (bands at 57 k-points) on 4 vCPUs (Intel Xeon), summing to 45 s.", "Our DFT code, r²SCAN+SOC single point with band energies (9 atoms, 4×4×4 k-mesh, bands at 10 k-points): 35 s on 4 vCPUs (Intel Xeon).", "Together these used 13 vCPU-minutes."]}}